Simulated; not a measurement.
{"formula": "SrAlF5", "space_group": "P2_1/c", "property": "point defect", "of": {"defect": "F vacancy", "site": ["F", "4e", 0.2226, 0.611, 0.8489]}, "method": {"name": "DD-RSH-CAM supercell at one k-point, with the atoms held where r²SCAN left them after a search in PBEsol, and corrected for its size", "program": "VASP 6.6.1, with our DFT code for the band gap and the permittivities, and pydefect 0.10.1 for the correction", "known_error": "Seven anion vacancies' levels were 0.2 eV from measured ones on average."}, "notes": ["The remaining notes are on the crystal's structure and ground state.", "The gap of a halide in r²SCAN is typically 25 to 35% too narrow, by our tests."], "caution": "Some of these results are doubtful; see the notes after them.", "structure": {"cell": {"a": 8.93, "b": 7.446, "c": 13.425, "beta": 127.51}, "sites": [["Sr", "4e", 0.1752, 0.2183, 0.3595], ["Sr", "4e", 0.2642, 0.7202, 0.5395], ["Al", "4e", 0.2961, 0.206, 0.6641], ["Al", "4e", 0.3052, 0.6962, 0.3133], ["F", "4e", 0.0747, 0.2142, 0.6367], ["F", "4e", 0.1179, 0.7303, 0.1507], ["F", "4e", 0.1517, 0.5616, 0.3314], ["F", "4e", 0.2226, 0.611, 0.8489], ["F", "4e", 0.2295, 0.0511, 0.5428], ["F", "4e", 0.2392, 0.1111, 0.0604], ["F", "4e", 0.3704, 0.0122, 0.7757], ["F", "4e", 0.3978, 0.1628, 0.3023], ["F", "4e", 0.458, 0.6901, 0.7865], ["F", "4e", 0.4906, 0.6811, 0.4766]], "relaxed_in": "r²SCAN", "starting_structure": "a measured one from the Crystallography Open Database"}, "values": {"stable_charges": null, "transition_levels": null}, "ground_state": {"method": "r²SCAN", "program": "our DFT code", "energy_above_hull_meV_per_atom": 0, "magnetic_order": "none"}, "notes_on_the_results": {"notes": ["Charges from +1 to −1 were calculated, in a supercell of 112 atoms whose images lie 11.6 Å apart. There, at one mean-value k-point, away from Γ, VASP relaxed seven defect structures with PBEsol, and then, with r²SCAN, the best at each charge that the defect held. A relaxation stops, often at its first step in the second functional, once it is predicted to gain under 4 meV more in the first or 8 meV in the second, and that gain is counted. One that runs out of steps may have up to 50 meV left. The size correction (after Kumagai and Oba) uses a static permittivity of 6.6 to 7.2 by axis. Of three sites it is on the one that is lowest at a charge of +1, by 0.30 and 0.52 eV in PBEsol. Its other charges were started only there, and on another site its levels may differ. Of the ten sites that F has, only three were calculated.", "VASP then ran DD-RSH-CAM on three of the defect's structures and on the perfect cell, with the atoms held. Those are the states that were stable in r²SCAN or might become so, and the hybrid hasn't tested any other charge. The valence-band top is the perfect cell's highest level, moved by r²SCAN's step from its k-point to the true top, and the gap of 14.2 eV is DD-RSH-CAM's by our DFT code. DD-RSH-CAM's share of exact exchange falls from 100% at short range to 48% at long range, which is the inverse of the crystal's electronic permittivity, and is half way between at 0.3 Å.", "Its levels in DD-RSH-CAM aren't settled, since not every run finished soundly.", "Counting from the valence-band top, the study from r²SCAN's energies, in HSE06's gap of 9.8 eV, has (+1/0) at 7.67 eV; (0/−1) at 8.25 eV. That puts (+1/0) 2.14 eV and (0/−1) 1.57 eV below HSE06's conduction-band bottom.", "These further numbers aren't settled. By DD-RSH-CAM's own states, at +1 and −1, (+1/−1) lies 2.99 eV below the conduction-band bottom."]}, "run_times": {"this_property": ["Our DFT code, r²SCAN DFPT permittivity and Born charges with their ground state (56 atoms, 18 k-points, further k-points of its own for the field's response): 51 s on 16 vCPUs (Intel Xeon).", "Our DFT code, RPA@r²SCAN dielectric matrix at one q-point with its ground state (56 atoms, 2 k-points, 2,954 empty bands, 100 eV screening cutoff): 4.0 min on 16 vCPUs (Intel Xeon).", "Our DFT code, DD-RSH-CAM single point (56 atoms, 8 k-points): 2.4 min on 32 vCPUs (Intel Xeon).", "Our DFT code, DD-RSH-CAM's screened stand-in single point with band energies (56 atoms, 8 k-points, bands at 2 k-points): 1.9 min on 32 vCPUs (AMD EPYC).", "Our DFT code, r²SCAN single point (56 atoms, 18 k-points): 13 s on 16 vCPUs (Intel Xeon).", "Our DFT code, HSE06 single point with band energies (56 atoms, 8 k-points, bands at 2 k-points): 1.7 min on 32 vCPUs (AMD EPYC).", "Our DFT code, r²SCAN single point with band energies (56 atoms, 36 k-points, bands at 4 k-points): 33 s on 16 vCPUs (Intel Xeon).", "Our DFT code, r²SCAN DFPT Γ-point phonons, permittivity and Born charges with their ground state (56 atoms, 18 k-points, further k-points of its own for the field's response): 5.7 min on 16 vCPUs (Intel Xeon).", "pydefect, finite-size charge corrections, 8 runs: 2 to 3 s each on 4 vCPUs (AMD EPYC), summing to 19 s.", "Its runs, timed or not, include those on the perfect crystal, and the semilocal search for the defect's structures."]}}